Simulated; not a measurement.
{"formula": "Cs2RbInF6", "space_group": "Fm-3m", "property": "Bader charges", "method": {"name": "r²SCAN, with Bader's analysis of the density", "program": "our DFT code", "known_error": "In our tests on over 100 crystals, our DFT code's and VASP's mean charges of an element differed by 0.01 e in the median, and by about 0.3 e at most, in perchlorates, where our DFT code's match a calculation with all the electrons."}, "notes": ["A Bader charge is not an oxidation state: in a salt it's usually smaller, and in an alloy it also counts how the atoms share the space.", "Our own script averages the atoms' charges, and gives any maximum of the density on a bond between two like atoms of a non-metal or metalloid to those atoms.", "The remaining notes are on the crystal's structure and ground state.", "The gap of a halide in r²SCAN is typically 25 to 35% too narrow, by our tests."], "structure": {"cell": {"a": 9.464}, "sites": [["Cs", "8c", 0.25, 0.25, 0.25], ["Rb", "4a", 0, 0, 0], ["In", "4b", 0.5, 0.5, 0.5], ["F", "24e", 0.2804, 0, 0]], "relaxed_in": "r²SCAN", "starting_structure": "a calculated one from the Materials Project"}, "values": {"mean_charges_e": {"Cs": 0.93, "Rb": 0.9, "In": 2.17, "F": -0.82}, "mean_basin_volumes_Å3": {"Cs": 37.3, "Rb": 23.6, "In": 10.9, "F": 17.1}}, "ground_state": {"method": "r²SCAN", "program": "our DFT code", "energy_above_hull_meV_per_atom": 0, "magnetic_order": "none"}, "run_times": {"this_property": ["Our DFT code, r²SCAN single point with Bader charges (10 atoms, 6×6×6 k-mesh): 10 s on 4 vCPUs (Intel Xeon)."]}}